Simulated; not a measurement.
{"formula": "Na2Ca(SO4)2", "space_group": "C2/c", "property": "Seebeck coefficient against doping and temperature", "of": {"carriers": "holes"}, "method": {"name": "Boltzmann equation at a constant relaxation time, on r²SCAN's bands with spin–orbit coupling", "program": "The DFT code and BoltzTraP2 26.3.1", "known_error": "In our only tests with gaps over 1 eV in r²SCAN, on three oxides and TiCoSb, whose gaps reach 2.2 eV, it fell short of all 14 measured coefficients, typically by a third."}, "notes": ["BoltzTraP2 interpolated the bands from 109 k-points that symmetry leaves distinct, and misses further points near the edges by about 2 meV.", "Each mass is that of one parabolic band with as many holes and the same conductivity or Seebeck coefficient.", "The values without an axis are for grains of all orientations side by side. In so low a symmetry the axes are the conductivity's principal ones, which are found anew at each doping and temperature.", "While one sign of carrier conducts, the coefficient depends on how the relaxation time changes with energy, and not on its length. The second set of values has scattering in proportion to the density of states, which in doped crystals missed measurements by more, nearly always falling short, and sometimes had the wrong sign.", "Doping only moves the Fermi level in the static crystal's bands, which is crude at 10²¹ per cm³. Phonon drag and polarons are left out, and whether the crystal can be so doped or so heated isn't calculated.", "The remaining notes are on the crystal's structure and ground state.", "The gap in r²SCAN is typically 20 to 30% too narrow, by our tests."], "caution": "Some of these results are doubtful; see the notes after them.", "structure": {"cell": {"a": 10.04, "b": 8.278, "c": 8.473, "beta": 111.32}, "sites": [["Na", "8f", 0.1402, 0.0526, 0.4353], ["Ca", "4e", 0, 0.5604, 0.25], ["S", "8f", 0.1852, 0.285, 0.1891], ["O", "8f", 0.1134, 0.128, 0.1331], ["O", "8f", 0.1241, 0.4139, 0.0615], ["O", "8f", 0.1597, 0.2278, 0.7748], ["O", "8f", 0.1616, 0.3354, 0.3455]], "relaxed_in": "r²SCAN", "starting_structure": "a measured one from the Crystallography Open Database"}, "values": {"net_doping_per_cm3": [1e+18, 1e+19, 1e+20, 1e+21], "seebeck_coefficient_microvolt_per_K": {"300 K": [760, 561, 363, 166], "600 K": [816, 617, 419, 220], "900 K": [851, 652, 454, 255]}, "seebeck_coefficient_with_scattering_by_density_of_states_microvolt_per_K": {"300 K": [730, 531, 333, 136], "600 K": [788, 589, 391, 191], "900 K": [826, 627, 429, 230]}, "seebeck_coefficient_by_axis_microvolt_per_K": {"best conducting": {"300 K": [761, 563, 364, 165], "600 K": [806, 608, 409, 209], "900 K": [837, 638, 440, 240]}, "second": {"300 K": [746, 547, 349, 154], "600 K": [814, 615, 417, 220], "900 K": [853, 655, 456, 259]}, "third": {"300 K": [801, 603, 407, 232], "600 K": [899, 701, 503, 306], "900 K": [922, 724, 525, 326]}}, "conductivity_over_relaxation_time_1e18_per_ohm_m_s": {"300 K": [0.0041, 0.041, 0.4, 3.6], "600 K": [0.0023, 0.023, 0.23, 2.1], "900 K": [0.0015, 0.015, 0.15, 1.4]}, "conductivity_over_relaxation_time_by_axis_1e18_per_ohm_m_s": {"best conducting": {"300 K": [0.009, 0.09, 0.89, 8.1], "600 K": [0.005, 0.05, 0.5, 4.5], "900 K": [0.003, 0.03, 0.3, 2.7]}, "second": {"300 K": [0.0026, 0.026, 0.26, 2.2], "600 K": [0.0014, 0.014, 0.14, 1.3], "900 K": [0.0009, 0.009, 0.09, 0.84]}, "third": {"300 K": [0.00059, 0.0059, 0.059, 0.56], "600 K": [0.00061, 0.0061, 0.061, 0.61], "900 K": [0.00055, 0.0055, 0.055, 0.55]}}, "fermi_level_below_the_valence_band_top_eV": {"300 K": [-0.18, -0.12, -0.06, 0.01], "600 K": [-0.41, -0.29, -0.17, -0.05], "900 K": [-0.67, -0.49, -0.31, -0.13]}, "conductivity_mass_in_electron_masses": {"300 K": [6.9, 6.9, 7.0, 7.7], "600 K": [12, 12, 12, 13], "900 K": [19, 19, 19, 20]}, "seebeck_mass_in_electron_masses": {"300 K": [7.9, 7.9, 7.8, 7.1], "600 K": [6.1, 6.1, 6.0, 5.7], "900 K": [5.3, 5.3, 5.3, 5.1]}, "highest_power_factor_over_relaxation_time_1e10_W_per_m_K2_s": {"300 K": 10, "600 K": 10, "900 K": 9.0}, "doping_at_that_power_factor_per_cm3": {"300 K": 8e+20, "600 K": 1e+21, "900 K": 1e+21}, "seebeck_coefficient_at_that_power_factor_microvolt_per_K": {"300 K": 186, "600 K": 220, "900 K": 255}, "gap_of_these_bands_eV": 6.47}, "ground_state": {"method": "r²SCAN", "program": "dft", "energy_above_hull_meV_per_atom": 0, "magnetic_order": "none"}, "notes_on_the_results": {"notes": ["The holes are so heavy that they may hop rather than move in bands, which the calculation assumes.", "The bands have a gap of 6.47 eV, against a gap of 6.47 eV without spin–orbit coupling.", "Within 0.3 eV of their top, the valence bands have maxima at the zone-boundary point k = (0.5, 0.5, −0.5) (one valley), at the zone-boundary point k = (1, 0, −0.5) (one valley, 0.06 eV lower), at the zone-boundary point k = (0, 0, 0.5) (one valley, 0.07 eV lower), at a point near k = (0.47, 0, 0.35) (2 valleys, 0.10 eV lower) and further off at other points. Here k is in the reciprocal axes of the conventional cell. Valleys with a barrier of under 15 meV between them count as one.", "The highest power factor is sought among the dopings of 10¹⁷ to 10²¹ per cm³ that give the coefficient the carriers' own sign, and leave the Fermi level within 0.5 eV of the gap. At 600 and 900 K it is still rising at one of those limits."]}, "run_times": {"this_property": ["r²SCAN+SOC single point with band energies, 3 runs (26 atoms, 32 k-points): from 34 s (bands at 25 k-points) to 47 s (bands at 80 k-points) on 16 vCPUs (AMD EPYC), summing to 2.1 min.", "BoltzTraP2, band interpolation and Boltzmann transport (26 atoms, 14 bands, 109 irreducible k-points): 5 s on 4 vCPUs (Intel Xeon).", "BoltzTraP2, band interpolation and search for valleys (26 atoms, 14 bands, 109 irreducible k-points): 3 s on 4 vCPUs (Intel Xeon).", "Together these used 34 vCPU-minutes."]}}